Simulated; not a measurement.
{"formula": "Sr2Ag3Zn5", "space_group": "P-4m2", "property": "Bader charges", "method": {"name": "r²SCAN, with Bader's analysis of the density", "program": "our DFT code", "known_error": "In our tests on over 100 crystals, our DFT code's and VASP's mean charges of an element differed by 0.01 e in the median, and by about 0.3 e at most, in perchlorates, where our DFT code's match a calculation with all the electrons."}, "notes": ["Sites are numbered by element in the order of the structure's list, and are given only where an element's atoms differ by 0.05 e or more.", "A Bader charge is not an oxidation state: in a salt it's usually smaller, and in an alloy it also counts how the atoms share the space.", "Our own script averages the atoms' charges, and gives any maximum of the density on a bond between two like atoms of a non-metal or metalloid to those atoms.", "Electrons between the atoms, as in an electride, count as an atom's unless the density has a maximum there."], "structure": {"cell": {"a": 4.36, "c": 11.186}, "sites": [["Sr", "2g", 0, 0.5, 0.2573], ["Ag", "1a", 0, 0, 0], ["Ag", "2g", 0, 0.5, 0.8528], ["Zn", "1b", 0.5, 0.5, 0], ["Zn", "1c", 0.5, 0.5, 0.5], ["Zn", "1d", 0, 0, 0.5], ["Zn", "2g", 0, 0.5, 0.6176]], "relaxed_in": "r²SCAN", "starting_structure": "a calculated one from the Alexandria database"}, "values": {"mean_charges_e": {"Sr": 1.4, "Ag": -0.53, "Zn": -0.24}, "charges_of_unlike_sites_e": {"Ag1": -0.32, "Ag2": -0.64, "Zn1": 0.04, "Zn2": -0.25, "Zn3": -0.25, "Zn4": -0.37}, "mean_basin_volumes_Å3": {"Sr": 19.7, "Ag": 24.6, "Zn": 19.9}}, "ground_state": {"method": "r²SCAN", "program": "our DFT code", "energy_above_hull_meV_per_atom": 55, "magnetic_order": "none"}, "run_times": {"this_property": ["Our DFT code, r²SCAN single point with Bader charges (10 atoms, 384 k-points): 23 s on 4 vCPUs (AMD EPYC)."]}}